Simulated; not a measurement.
{"film": "amorphous In–Zn oxide (In:Zn = 1:3)", "defect": "one added H", "method": "Plane-wave PAW DFT in VASP 6.6.1, with the potentials In_d, Ga_d_GW, Zn, O and H, at 450 eV, in a periodic amorphous cell of about 72 metal atoms, made self-consistent at the one k-point (¼, ¼, ¼). Each run begins with a rough one in PBEsol, which in a charged cell gives a BRMIX warning, as it starts from neutral atoms. Every run is a single point at a structure that r²SCAN relaxed in our DFT code, in a cell that a learned potential had quenched. A defect's structure is a minimum from a search about one site. It needn't be the lowest there, nor its charge the stable one. The cell has one defect for about 100 O, and a uniform background cancels any charge. Its O are matched to the perfect film's by the least movement, which also names any vacant site, and a distance from the defect is from the nearest of that site and its H. r²SCAN and LAK are meta-GGAs, and HSE06 is a screened hybrid. A quadrupole coupling, as NMR sees it, is C_Q = eQV_zz/h, where V_zz is the largest principal value in size of the electric field gradient at the nucleus, with the atoms at rest and no spin. η is that tensor's asymmetry, from 0 to 1, and near 1 the sign of C_Q means little. Q is 2.85783 for ²H, −25.58 for ¹⁷O, 772 for ¹¹⁵In, 107 for ⁷¹Ga and 122 for ⁶⁷Zn, in mb (Pyykkö, Mol. Phys. 116, 1328, 2018), the last good to 8%. The cores are frozen, so their polarisation is left out. The atoms described are any H, any hydroxyl's O, the nearest metal to any H on metal and, where electrons are trapped, the nearby metal or pair of metals whose spheres gain most s electrons in r²SCAN. Beside an H, those must also match the metals that hold the electrons in our DFT code. If that leaves no O or no metal, the most changed one is added, which is that within 4 Å whose 1s level the defect moves most, up or down. In, Ga and Zn count as bonded to O within 2.65, 2.35 and 2.5 Å, and to H within 2.45, 2.2 and 2.25, and H to O within 1.3.", "film's_making": "The film is modelled by 7 cubic, periodic and stoichiometric cells of 153 atoms, with no surface and no hydrogen of their own. A learned potential cooled each from a melt, at 30 K/ps from 1,900 to 700 K, at no pressure. Most compositions were cooled more slowly, but those like this one then tend to crystallise. 3 more of this film's cells were dropped for beginning to crystallise. r²SCAN relaxed the cells to zero pressure, though a cube keeps a shear stress of about 1 GPa, and aged them: it put a vacancy (neutral, and +2) or a proton at each O, or a hydride beside each metal atom, relaxed, undid that and relaxed again, and kept any form that was over 0.04 eV lower with no O–O or metal–metal bond. A wider search can still find lower ones. A sputtered or ALD film isn't made so, and its structure may differ.", "known_errors": "Against PySCF's r²SCAN with all electrons in 11 small molecules, the gradients at In, Ga and Zn were on average 10 to 12% too small with the usual potentials, and 2 to 4% with semicore ones, which free the next s and p shells. With either they were about 4% too small at O, and 3% too large at H. In four cells of amorphous InGaZnO₄, semicore potentials raised In's by 10%, Ga's by 9% and Zn's by 4%. No value here is corrected for that. In five defects' cells with the usual potentials, a cutoff of 600 eV or four k-points moved an element's in r²SCAN by under 1% on average. No larger cell was tried, and no second code has repeated a film.", "lab_check": "Against seven measured couplings of Zn, Ga and O in crystalline oxides and hydroxides, r²SCAN's median miss was 20%, which misses our bar of 15%, LAK's 20% and HSE06's 18%. r²SCAN's were 20 to 26% too small at three Ga, 43% at the one Zn, and up to 17% too large at three O. With semicore potentials, which we tried afterwards, its median miss was 18%. We found none at In or H, or in a film.", "series": "Quadrupole couplings: added H atoms in amorphous In–Zn oxide (In:Zn = 1:3)", "cell": {"name": "cell 7, site 129", "atoms_with_no_defect": "In18 Zn54 O81", "side_Å": 12.42, "film's_density_g/cm³": 6.03}, "charge": "−1", "hydrogen_is": "a hydroxyl", "atoms_within_4_Å_of_the_defect_or_described_below,_by_their_numbers_in_this_cell,_xyz_in_Å": "H 153: 0.00 0.00 0.00; O 145: -0.93 0.11 0.35; O 104: 1.54 -0.06 -0.42; Zn 70: 1.31 -1.17 1.38; Zn 32: -1.07 2.10 0.20; Zn 23: 0.90 0.46 -2.28; Zn 47: -2.11 -1.13 -0.74; O 142: -0.31 1.89 -1.63; Zn 71: -1.46 -0.49 2.15; Zn 36: 2.05 1.73 0.41; O 94: -0.85 -2.25 -1.63; O 79: 2.24 0.46 2.10; O 129: 0.45 3.04 0.97; O 150: 0.08 -1.50 2.87; O 149: 1.70 -2.73 0.35; Zn 45: 2.92 -1.49 -0.65; Zn 31: -1.78 1.27 -2.75; O 120: -0.79 1.27 3.18; Zn 21: 0.11 -3.47 -0.60; O 125: -2.95 -1.81 0.81; O 133: -3.17 0.13 -1.89; O 76: -0.54 0.05 -3.71; O 116: -2.96 2.39 0.55; Zn 33: 2.61 -1.00 -3.34", "about_this_form": ["In r²SCAN this form's highest filled level lies over the conduction edge or within 0.3 eV of it, so in a larger cell the band may take its electrons.", "Its H is bonded as at charge +1, and metals nearby trap the two further electrons. Except in Ga-rich films with no In, such forms nearly always lie over their site's form at +1 in HSE06, even with the Fermi level at the conduction edge."], "nuclei": [{"nucleus": "²H of atom 153", "is": "a hydroxyl's H", "neighbours_(and_how_many_O_each_metal_has)": "nearest O at 1.000 and 1.59 Å; its O has Zn at 1.97 Å (5 O), Zn at 2.00 Å (4 O), Zn at 2.02 Å (4 O)", "C_Q_MHz": {"r²SCAN": 0.185, "LAK": 0.181, "HSE06": 0.184}, "η": {"r²SCAN": 0.06, "LAK": 0.06, "HSE06": 0.06}}, {"nucleus": "¹⁷O of atom 145", "is": "a hydroxyl's O", "neighbours_(and_how_many_O_each_metal_has)": "Zn at 1.97 Å (5 O), Zn at 2.00 Å (4 O), Zn at 2.02 Å (4 O); H at 1.000 Å", "from_the_defect_Å": 1.0, "in_the_perfect_film": "Zn at 2.00 Å (4 O), Zn at 2.02 Å (4 O), Zn at 2.05 Å (4 O), Zn at 2.09 Å (4 O), Zn at 2.19 Å (5 O)", "moved_from_there_Å": 0.43, "in_the_perfect_film_in_r²SCAN": {"C_Q_MHz": 1.57, "η": 0.84}, "C_Q_MHz": {"r²SCAN": -4.18, "LAK": -4.51, "HSE06": -4.2}, "η": {"r²SCAN": 0.11, "LAK": 0.1, "HSE06": 0.12}}, {"nucleus": "⁶⁷Zn of atom 23", "is": "a metal with a share of the trapped electrons", "neighbours": "O at 1.98, 2.03 and 2.08 Å; nearest metal Zn at 2.49 Å", "from_the_defect_Å": 2.49, "in_the_perfect_film": "O at 1.94, 1.95, 2.13, 2.19 and 2.44 Å; nearest metal Zn at 2.77 Å", "moved_from_there_Å": 1.02, "s_electrons_gained_in_r²SCAN": 0.08, "in_the_perfect_film_in_r²SCAN": {"C_Q_MHz": 23.6, "η": 0.66}, "C_Q_MHz": {"r²SCAN": 31.4, "LAK": 32.2, "HSE06": 32.2}, "η": {"r²SCAN": 0.25, "LAK": 0.27, "HSE06": 0.28}}, {"nucleus": "⁶⁷Zn of atom 33", "is": "a metal with a share of the trapped electrons", "neighbours": "O at 1.90, 2.01 and 2.10 Å; nearest metal Zn at 2.49 Å", "from_the_defect_Å": 4.36, "in_the_perfect_film": "O at 1.91, 1.95, 1.97 and 1.97 Å; nearest metal Zn at 2.74 Å", "moved_from_there_Å": 0.37, "s_electrons_gained_in_r²SCAN": 0.07, "in_the_perfect_film_in_r²SCAN": {"C_Q_MHz": -15.5, "η": 0.77}, "C_Q_MHz": {"r²SCAN": 21.0, "LAK": 21.9, "HSE06": 22.5}, "η": {"r²SCAN": 0.7, "LAK": 0.67, "HSE06": 0.67}}], "other_atoms_within_4_Å": {"columns": "the atom (and its neighbours), its distance from the defect in Å, C_Q in MHz in the perfect film in r²SCAN, the same here in r²SCAN, LAK and HSE06, and η here in r²SCAN", "rows": ["O 104 (Zn4) 1.59 -2.05 -1.26 -1.18 -1.38 0.64", "Zn 70 (4 O) 2.24 -14.9 38.1 38.9 38.5 0.28", "Zn 32 (4 O) 2.36 14.6 19.2 19.6 19.4 0.56", "Zn 47 (4 O) 2.50 24.9 -17.7 18.0 -18.6 0.98", "O 142 (Zn4) 2.52 -1.63 3.19 3.10 3.24 0.61", "Zn 71 (5 O, was 4 O) 2.64 -22.9 -24.3 -24.7 -25.2 0.73", "Zn 36 (5 O, was 4 O) 2.71 21.5 16.3 16.7 16.5 0.58", "O 94 (InZn2, was InZn3) 2.91 -1.95 5.25 4.86 5.47 0.33", "O 79 (In2Zn3, was InZn3) 3.10 -2.61 -2.49 -2.39 -2.56 0.56", "O 129 (InZn3) 3.22 -2.20 -1.61 -1.55 -1.73 0.53", "O 150 (InZn3, was Zn4) 3.24 -1.91 2.20 2.06 -2.21 0.95", "O 149 (InZn3) 3.24 3.54 3.23 3.05 3.34 0.78", "Zn 45 (4 O) 3.35 14.4 13.6 13.9 13.9 0.60", "Zn 31 (4 O) 3.52 -10.8 15.6 15.8 15.6 0.41", "O 120 (InZn3, was InZn2) 3.52 -3.40 -2.51 -2.43 -2.61 0.57", "Zn 21 (4 O) 3.52 -22.7 -25.9 -26.2 -27.1 0.70", "O 125 (Zn4) 3.56 3.73 3.41 3.25 3.58 0.44", "O 133 (InZn3) 3.69 -0.67 -0.95 -0.90 -1.03 0.36", "O 76 (InZn3) 3.75 3.30 2.63 2.49 2.79 0.54", "O 116 (In2Zn2) 3.84 1.57 -1.85 -1.78 -1.92 0.72"]}, "run_times": ["r²SCAN ground state, with core levels and field gradients, in VASP, 2 runs (153 to 154 atoms): 355 to 411 s each on 16 vCPUs (Intel Xeon).", "LAK ground state, with core levels and field gradients, in VASP (154 atoms): 459 s on 16 vCPUs (Intel Xeon).", "HSE06 ground state, with core levels and field gradients, in VASP (154 atoms): 1,951 s on 16 vCPUs (Intel Xeon)."]}